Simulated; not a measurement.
{"what": "The least recoil energy that knocks Al off a surface, as in sputtering and in the ion step of plasma atomic layer etching", "surface": "bare AlN(10-10)", "kick": "It's given to the Al atom, 50° from the outward normal, towards one azimuth that was drawn at random from those with no atom straight ahead.", "series": "Other records change the material, its ending, the modifier, its coverage, the kicked atoms or the angle.", "method": "Born–Oppenheimer molecular dynamics in plane-wave PAW DFT, with r²SCAN in VASP, a cutoff of 400 eV and no dipole correction. It has Γ alone, Gaussian smearing of 0.08 eV, whose free energy it follows, and the PAW files Al and N.", "search": "The kicked atoms are given one common velocity, and the rest start still, at 0 K. Velocity Verlet moves them on VASP's forces, with no thermostat and a time step that keeps each move under about 0.1 Å. As bonds stretch, the electrons are solved again from spin-polarised starts, and a lower state is taken. A trial near the threshold then goes back to about where that state became the lower. The energy that it still gains is added to the outward motion of the kicked atoms and their ligands. A trial ends once the leading atom has turned back, or has come clear, with whatever it carries, by 2.5 Å more than the covalent radii's sum and at least 4 Å, or by 0.8 Å less once it's over the whole slab and pulled by under 0.2 eV/Å. One that does neither in 1.6 ps or 700 steps, or that nears the slab's next image, counts as not leaving. One that is clear counts as leaving if it has energy to spare. That is its kinetic energy along the normal, less the binding that remains and the numerical drift of the total energy, of which a hot molecule, or one with atoms that weren't kicked, is charged only its rise's share. The binding comes from the slab and the fragment calculated apart, each neutral and as it stands. Kicks are tried until one that takes it off and one that doesn't lie within 6%. That assumes that a stronger kick never does less, which can fail where the atom runs into others or can take them with it. Where that seemed likely, a weaker kick was tried too.", "limits": "This is one site and one direction, and counts only the first flight. What leaves is taken to be neutral, and the electrons stay in their lowest state that was found. Their total spin is free to change, which a real flight may be too quick for, and would then cost more. There are no vibrations, which would spread the threshold, and no spin–orbit coupling, which would lower it for a heavy open-shell atom. It isn't the ion energy at which sputtering begins, since an ion passes on only part of its energy, and that has to be turned outwards.", "check_against_measurements": "Three thresholds in r²SCAN were checked against electron-beam damage. A threshold's largest part is the energy to free an atom, which was checked by 24 elements' cohesive energies, without zero-point or spin–orbit terms. In r²SCAN those are a mean of 0.36 eV (6%) off, and the differences between elements 0.51 eV (25%), of which 94% have the right sign. The three thresholds meet the marks that were set beforehand, and those differences miss theirs, of 20%. Neither check has a surface of this sort, so it's unchecked.", "slab": "Al₄₈N₄₈, over 93 Å². The slab was cut from the bulk crystal, with 4 bilayers and a bare, relaxed back. The lowest 2 are held. Its lattice is r²SCAN+rVV10's, from our DFT code. Its free atoms were relaxed in r²SCAN in VASP, to a largest force of 0.03 eV/Å.", "threshold_in_r²SCAN": {"eV": 22.2, "between_eV": [21.72, 22.91], "found": "where the spare energy vanishes, by interpolation", "the_Al_leaves_just_above_it_as": "Al", "ratio_to_the_frozen_removal_energy": 1.89, "note": "After a kick of 21.72 eV, Al comes clear, but too slowly along the normal to get away. It then still has 6.4 eV of sideways motion, and wasn't followed further, so it might bounce off, and a kick under this threshold remove it in the end."}, "the_kicked_atoms": {"about": "In r²SCAN, before the kick. Bonds are judged by distance, up to 1.25 times the covalent radii's sum, but none is counted between a compound's cations, and only one for an H on a non-metal. Bader's charges scatter by about 0.1 e between like atoms.", "kicked_mass_Da": 27.0, "depth_of_the_Al_under_the_highest_atom_Å": 0.21, "bonds_to_the_rest_Å": {"Al–N": [1.76, 1.83, 1.83]}, "in_the_way": "Going straight, a kicked Al would pass 1.53 Å from N 90. They're 1.76 Å apart at rest, and their covalent radii sum to 1.92. So it probably has to squeeze past, and the threshold may not be a measure of its bonds alone.", "Bader_charges_e": {"the_kicked_Al": 2.32, "mean_of_the_atoms_that_hold_it": {"N": -2.37}}, "the_slab's_gap_on_these_k_points_eV": 3.16}, "frozen_removal_energy": {"about": "The energy to take the kicked atoms far away with every atom frozen, theirs and the slab's, as single points on the r²SCAN structure. The slab and the free atoms are each neutral, and each the lowest that a few starting spins led to. The other methods start from r²SCAN's electronic states, and only rVV10 has long-range dispersion. Nothing relaxes, so it's more than a desorption energy.", "eV": {"r²SCAN": 11.73, "r²SCAN+rVV10": 11.9, "PBEsol": 11.94, "RPBE": 10.6, "HSE06": 11.79}, "the_methods": "agree that it costs energy", "spread_eV": 1.34, "spread_%_of_r²SCAN's": 11.4, "moments_in_r²SCAN_μB": {"free Al": 1, "the slab that is left": 3.0}}, "trials_in_r²SCAN": [{"kick_eV": 21.72, "outcome": "Al comes clear, but would fall back", "after_fs": 120, "steps_calculated": 115, "highest_rise_Å": 4.55, "kinetic_energy_along_the_normal_eV": 0.29, "binding_that_remains_eV": 0.47, "spare_eV": -0.14, "gained_by_changes_of_spin_state_eV": 0.01, "drift_of_the_total_energy_%_of_the_kick": -0.2}, {"kick_eV": 22.91, "outcome": "Al leaves", "after_fs": 109, "steps_calculated": 112, "highest_rise_Å": 4.82, "kinetic_energy_along_the_normal_eV": 0.69, "binding_that_remains_eV": 0.54, "spare_eV": 0.23, "gained_by_changes_of_spin_state_eV": 0.01, "drift_of_the_total_energy_%_of_the_kick": -0.3}, {"kick_eV": 24.17, "outcome": "Al leaves", "after_fs": 97, "steps_calculated": 107, "highest_rise_Å": 4.93, "kinetic_energy_along_the_normal_eV": 1.26, "binding_that_remains_eV": 0.62, "spare_eV": 0.71, "gained_by_changes_of_spin_state_eV": 0.01, "drift_of_the_total_energy_%_of_the_kick": -0.3}, {"kick_eV": 26.02, "outcome": "Al leaves", "after_fs": 82, "steps_calculated": 99, "highest_rise_Å": 4.87, "kinetic_energy_along_the_normal_eV": 2.15, "binding_that_remains_eV": 0.57, "spare_eV": 1.65, "gained_by_changes_of_spin_state_eV": 0.01, "drift_of_the_total_energy_%_of_the_kick": -0.3}], "the_slowest_flight_that_left": {"about": "In r²SCAN, after the kick of 22.91 eV. The rise, the kinetic energy and the pull are along the normal, for the centre of mass of the kicked atoms with any ligands that hung on them, less any that have broken away. Their moment is that within the PAW spheres, which hold only part of it.", "columns": ["fs", "rise_Å", "kinetic_energy_eV", "the_cell's_potential_energy_eV", "pull_back_eV_per_Å", "moment_μB"], "rows": [[6.52, 0.53, 8.71, 3.23, 1.46, 0.0], [12.84, 1.01, 7.88, 5.26, 1.79, 0.15], [19.57, 1.5, 6.85, 6.82, 2.67, 0.2], [27.65, 2.03, 5.29, 8.31, 2.7, 0.08], [36.16, 2.52, 4.05, 9.53, 2.42, 0.0], [46.05, 3.01, 2.77, 10.67, 2.64, 0.0], [58.77, 3.51, 1.63, 11.07, 1.82, 0.0], [75.92, 4.02, 0.99, 12.11, 0.67, 0.05], [96.04, 4.52, 0.77, 12.47, 0.32, 0.08]], "hardest_pull_eV_per_Å": 3.07, "at_a_rise_of_Å": 1.68, "as_Al_comes_clear": {"angle_from_the_normal_deg": 73, "kinetic_energy_of_its_sideways_motion_eV": 7.17, "kinetic_energy_of_the_slab_eV": 1.99, "largest_move_of_an_atom_of_the_slab_Å": 1.08}}, "least_energy_of_a_particle_that_could_give_the_kick": {"about": "By the kinematics of one elastic head-on collision, from the r²SCAN threshold. They hold only for one direct hit from behind the atom, as by an electron that has crossed a thin foil, and aren't thresholds for a plasma's ions.", "an_ion_eV": {"He": 49.3, "Ne": 22.6, "Ar": 23.0, "Kr": 30.1, "Xe": 39.2}, "an_electron_keV": 224.0}, "tests_of_the_method": {"The frozen removal energy in r²SCAN on a shifted 2×2 mesh": {"eV": 11.77, "difference_eV": 0.04, "difference_%": 0.3}}, "structure": {"about": "In Å, with atoms counted from 0.", "cell": [[10.556, 0.0, 0.0], [-4.685, 8.773, 0.0], [0.0, 0.0, 22.9]], "symbols": ["Al", "Al", "Al", "Al", "Al", "Al", "N", "N", "N", "N", "N", "N", "Al", "Al", "Al", "Al", "Al", "Al", "N", "N", "N", "N", "N", "N", "Al", "Al", "Al", "Al", "Al", "Al", "N", "N", "N", "N", "N", "N", "Al", "Al", "Al", "Al", "Al", "Al", "N", "N", "N", "N", "N", "N", "Al", "Al", "Al", "Al", "Al", "Al", "N", "N", "N", "N", "N", "N", "Al", "Al", "Al", "Al", "Al", "Al", "N", "N", "N", "N", "N", "N", "Al", "Al", "Al", "Al", "Al", "Al", "N", "N", "N", "N", "N", "N", "Al", "Al", "Al", "Al", "Al", "Al", "N", "N", "N", "N", "N", "N"], "positions": [[4.044, 2.313, 2.201], [1.701, 6.699, 2.201], [6.782, 3.775, 2.202], [4.439, 8.161, 2.201], [-1.037, 5.237, 2.201], [1.306, 0.851, 2.201], [3.22, 3.856, 2.0], [0.877, 8.242, 2.0], [5.958, 5.318, 2.0], [8.3, 0.931, 2.001], [-1.861, 6.78, 2.0], [0.482, 2.393, 2.0], [4.313, 5.102, 2.763], [6.656, 0.716, 2.763], [-3.505, 6.564, 2.763], [-1.162, 2.178, 2.763], [-0.767, 8.026, 2.763], [1.576, 3.64, 2.763], [3.419, 6.777, 2.84], [5.762, 2.39, 2.84], [-4.399, 8.239, 2.84], [-2.057, 3.852, 2.84], [3.024, 0.928, 2.84], [0.681, 5.315, 2.84], [5.466, 2.944, 4.681], [3.124, 7.33, 4.68], [-2.352, 4.406, 4.681], [-0.01, 0.019, 4.68], [0.386, 5.868, 4.68], [2.728, 1.482, 4.68], [4.577, 4.608, 4.64], [6.92, 0.221, 4.64], [-3.241, 6.07, 4.64], [-0.898, 1.683, 4.64], [-0.503, 7.532, 4.64], [1.84, 3.146, 4.64], [5.673, 5.851, 5.512], [8.015, 1.465, 5.512], [-2.146, 7.314, 5.512], [0.197, 2.927, 5.512], [5.277, 0.003, 5.512], [2.934, 4.389, 5.512], [4.776, 7.529, 5.535], [7.119, 3.143, 5.536], [1.644, 0.218, 5.535], [-0.699, 4.605, 5.535], [4.381, 1.68, 5.535], [2.038, 6.067, 5.535], [6.844, 3.658, 7.347], [4.501, 8.045, 7.346], [-0.974, 5.121, 7.346], [1.368, 0.734, 7.346], [1.763, 6.583, 7.346], [4.106, 2.196, 7.346], [5.948, 5.335, 7.323], [8.291, 0.949, 7.323], [-1.87, 6.798, 7.322], [0.473, 2.411, 7.322], [0.868, 8.26, 7.322], [3.21, 3.873, 7.323], [-3.524, 6.6, 8.177], [-1.181, 2.213, 8.177], [-0.786, 8.062, 8.177], [1.557, 3.675, 8.177], [6.637, 0.751, 8.177], [4.294, 5.137, 8.177], [-4.412, 8.263, 8.218], [-2.069, 3.876, 8.218], [3.011, 0.952, 8.218], [0.668, 5.339, 8.218], [5.749, 2.414, 8.218], [3.406, 6.801, 8.218], [-2.334, 4.371, 10.095], [-4.676, 8.758, 10.095], [0.404, 5.834, 10.095], [2.746, 1.447, 10.095], [3.142, 7.296, 10.095], [5.485, 2.909, 10.095], [-3.228, 6.045, 10.016], [-0.885, 1.659, 10.016], [-0.49, 7.507, 10.016], [1.853, 3.121, 10.016], [6.933, 0.197, 10.016], [4.591, 4.583, 10.016], [-2.208, 7.43, 10.653], [0.135, 3.044, 10.653], [5.215, 0.119, 10.653], [2.872, 4.506, 10.653], [7.953, 1.581, 10.653], [5.61, 5.968, 10.653], [1.653, 0.201, 10.859], [-0.69, 4.588, 10.859], [4.391, 1.663, 10.859], [2.048, 6.05, 10.859], [7.129, 3.125, 10.859], [4.786, 7.512, 10.858]], "held_atoms": [0, 1, 2, 3, 4, 5, 6, 7, 8, 9, 10, 11, 12, 13, 14, 15, 16, 17, 18, 19, 20, 21, 22, 23, 24, 25, 26, 27, 28, 29, 30, 31, 32, 33, 34, 35, 36, 37, 38, 39, 40, 41, 42, 43, 44, 45, 46, 47], "kicked_atoms": [84], "direction_of_the_kick": [-0.762, 0.077, 0.643], "moves_of_over_0.2_Å_by_the_end_of_the_trial_at_22.91_eV": {"N 71": [-0.07, 0.05, 0.18], "Al 73": [-0.12, 0.08, 0.19], "Al 74": [-0.09, -0.14, 0.12], "Al 75": [-0.06, 0.24, -0.02], "Al 76": [-0.14, 0.01, 0.17], "N 80": [0.26, -0.09, -0.05], "Al 84": [-8.22, 0.64, 4.82], "Al 85": [0.16, -0.37, 0.22], "Al 89": [0.07, 0.0, 0.25], "N 90": [-0.48, 0.87, 0.43], "N 91": [-0.02, -0.32, 0.02], "N 93": [-0.14, -0.02, 0.18], "N 95": [-0.25, -0.18, 0.39]}}, "run_times": ["r²SCAN relaxation in VASP (96 atoms): 232 s on 16 vCPUs (AMD EPYC).", "single point in VASP (r²SCAN), 8 runs (95 to 96 atoms): 63 to 1,403 s each on 16 vCPUs (AMD EPYC, Intel Xeon).", "single points of a free atom or molecule in VASP, in several spin states (r²SCAN) (1 atoms): 30 s on 16 vCPUs (AMD EPYC).", "a leg of a r²SCAN trajectory in VASP, 14 runs (96 atoms): 2,162 to 4,983 s each on 16 vCPUs (AMD EPYC, Intel Xeon).", "single points in VASP (r²SCAN, r²SCAN+rVV10, PBEsol, RPBE), 2 runs (95 to 96 atoms): 201 to 266 s each on 16 vCPUs (AMD EPYC).", "single points of a free atom or molecule in VASP, in several spin states (r²SCAN, r²SCAN+rVV10, PBEsol, RPBE) (1 atoms): 40 s on 16 vCPUs (AMD EPYC).", "r²SCAN single point in VASP, with Bader's charges by critic2 (96 atoms): 118 s on 16 vCPUs (Intel Xeon).", "single points in VASP (r²SCAN, HSE06), 2 runs (95 to 96 atoms): 364 to 716 s each on 16 vCPUs (AMD EPYC).", "single points of a free atom or molecule in VASP, in several spin states (r²SCAN, HSE06) (1 atoms): 40 s on 16 vCPUs (AMD EPYC)."]}